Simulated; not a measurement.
{"formula": "Cs2AgPdO4", "space_group": "Amm2", "property": "relaxed structure and formation energy", "method": {"name": "r²SCAN", "program": "dft", "known_error": "On oxides and halides in our tests, it missed measured formation enthalpies by 0.07 eV per atom and volumes by 1% on average. Its competing phases and elements may have used any of our builds. Put on one zero, their energies agreed within 0.13 meV per atom in nine of ten, but about one magnetic run in fifty ended in another state."}, "notes": ["A learned potential took the relaxation's first steps, and DFT finished it. No distortion of lower symmetry was looked for, except any that an order of spins or orbitals brings, so the crystal may be unstable against one.", "The hull is built from a list of measured and predicted phases of these elements, in the same method. Most of those were relaxed by a learned potential and then loosely by DFT, which in a few left the potential's cell as it was.", "In our tests the cohesive energies of 22 transition metals missed by 0.4 eV per atom on average, and a compound carries its elements' errors in proportion.", "A label such as Cs1 counts that element's sites, in the structure's order.", "The formation energy is relative to bcc Cs, fcc Ag, fcc Pd (ferromagnetic in r²SCAN, unlike the real metal; the moments lower that metal by about 10 meV per Pd atom) and O₂ molecules.", "Our list of phases has no other structure of this formula, so none was compared.", "r²SCAN can choose the wrong magnetic order, or give one to a crystal that really has none."], "caution": "Some of these results are doubtful; see the notes after them.", "values": {"formation_energy_eV_per_atom": -0.835, "energy_above_hull_meV_per_atom": 42, "cohesive_energy_eV_per_atom": 3.3, "band_gap_eV": 0.29, "gap_is_direct": false, "least_direct_gap_eV": 0.33, "density_g_per_cm3": 4.68, "volume_Å3_per_atom": 24.15, "magnetic_order": "ferromagnetic", "kind_of_order_is_decided_in_this_method": false, "net_moment_μB_per_formula_unit": 1.0, "dimensions_of_bonding": 3, "is_polar": true, "nearest_neighbours_Å": {"Pd–O": 1.98, "Ag–O": 1.99, "Cs–O": 2.97}, "neighbours": {"Cs1": "6 O (2 at 2.98 and 4 at 3.16 Å)", "Cs2": "6 O (2 at 2.97 and 4 at 3.16 Å)", "Ag": "4 O at 1.99 Å [AgO₄ square, angles 83 to 99°]", "Pd": "4 O at 1.98 Å [PdO₄ square, angles 83 to 99°]", "O1": "1 Pd at 1.98 Å, 1 Ag at 1.99 Å (Pd–O–Ag 97°) and 3 Cs (1 at 2.97 and 2 at 3.16 Å)", "O2": "1 Pd at 1.98 Å, 1 Ag at 1.99 Å (Pd–O–Ag 97°) and 3 Cs (1 at 2.98 and 2 at 3.16 Å)"}, "shortest_distances_of_other_pairs_Å": {"Ag–Pd": 2.97, "Cs–Pd": 3.56, "Cs–Ag": 3.56}, "lowest_mixture_of_other_formulas": [{"formula": "CsAgO2", "space_group": "Cmcm", "share_of_atoms": 0.5, "formation_energy_eV_per_atom": -0.765, "structure_is_from": "the Materials Project"}, {"formula": "CsPd2O3", "space_group": "R-3m", "share_of_atoms": 0.25, "formation_energy_eV_per_atom": -0.891, "structure_is_by_analogy": true}, {"formula": "Cs3Pd2O4", "space_group": "Cmcm", "share_of_atoms": 0.188, "formation_energy_eV_per_atom": -1.131, "structure_is_by_analogy": true}, {"formula": "CsO2", "space_group": "C2/c", "share_of_atoms": 0.062, "formation_energy_eV_per_atom": -0.957, "structure_is_from": "our own calculations"}], "energy_above_that_mixture_meV_per_atom": 42}, "structure": {"cell": {"a": 5.941, "b": 5.15, "c": 12.626}, "sites": [["Cs", "2a", 0, 0, 0], ["Cs", "2b", 0.5, 0, 0.3851], ["Ag", "2a", 0, 0, 0.6948], ["Pd", "2b", 0.5, 0, 0.6903], ["O", "4c", 0.2465, 0, 0.5881], ["O", "4c", 0.2556, 0, 0.7971]], "relaxed_in": "r²SCAN", "before_relaxation": {"source": "a calculated one from the Open Quantum Materials Database", "space_group": "Amm2", "cell": {"a": 6.032, "b": 5.14, "c": 12.19}, "sites": [["Cs", "2a", 0, 0, 0], ["Cs", "2b", 0.5, 0, 0.3748], ["Ag", "2a", 0, 0, 0.6906], ["Pd", "2b", 0.5, 0, 0.6844], ["O", "4c", 0.2455, 0, 0.5787], ["O", "4c", 0.2557, 0, 0.7964]]}}, "notes_on_the_results": {"notes": ["Through its 4 O, Ag shares edges with 2 Pd. Through its 4 O, Pd shares edges with 2 Ag. That count leaves out Cs.", "The magnetic order is undecided, since the lowest states are too close to rank with confidence.", "The gap depends on the order: in r²SCAN and on the same k-points, another state, with opposed spins and no net moment, has a gap that is 0.09 eV wider.", "A distortion to a lower symmetry shifts atoms by up to 0.07 Å, which is averaged out in the structure that is given. Before that averaging, Pd has 4 O (2 at 1.93, 1 at 2.03 and 1 at 2.04 Å).", "Both edges of the gap belong to the minority spin. Its gap is called direct or indirect in the zone of the magnetic cell, which is twice as large as the crystal's primitive cell and folds its bands.", "Without a U, the gap in r²SCAN of a compound with moments on an open d shell can be several times too narrow."]}, "run_times": {"relaxation_and_ground_state": ["The learned potential PET-MAD, first guess at the structure, which DFT may not use (8 atoms): 11 s on 4 vCPUs (AMD EPYC).", "r²SCAN single point, 5 runs (8 atoms): from 17 s (160 k-points, light settings) to 29 s (160 k-points, spin-polarised, light settings) on 4 vCPUs (Intel Xeon), summing to 1.9 min.", "r²SCAN single point, 11 runs (spin-polarised): from 14 s (16 atoms, 80 k-points, light settings) to 73 s (32 atoms, 40 k-points, light settings) on 16 vCPUs (Intel Xeon), summing to 5.9 min.", "r²SCAN relaxation, 3 runs (spin-polarised): from 28 s (8 atoms, 216 k-points, 6 steps) to 2.6 min (32 atoms, 54 k-points, 10 steps) on 16 vCPUs (Intel Xeon), summing to 4.3 min.", "r²SCAN single point with band energies, 2 runs (16 atoms, 120 k-points, spin-polarised): 36 s (bands at 36 k-points) and 76 s (bands at 87 k-points) on 16 vCPUs (Intel Xeon).", "Together these used 3.4 vCPU-hours."]}}